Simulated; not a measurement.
{"formula": "Y3Te2S", "space_group": "I4/mmm", "property": "orbital make-up of the electronic states", "method": {"name": "r²SCAN+rVV10, with Löwdin's projections of the states", "program": "our DFT code", "known_error": "In our tests on 61 crystals, our DFT code and VASP agreed within 0.05 eV on a centre and 1 point on a share nine times in ten, but another choice of orbitals often changes a share by 10 to 60% of itself, and typically moves a centre by 0.1 eV, or by 0.3 for an early metal's d and 0.7 for a metal's p."}, "notes": ["Our DFT code projects the states on free atoms' orbitals, made orthogonal by Löwdin's method, and our own script averages over energy, so counts and shares are approximate.", "A shell's centre is the mean energy of the middle 80% of its filled states, over all its element's atoms, and its marks are the means around their 10% and 90% points. Its count includes its share of the bonds, so a formally empty shell has one too.", "Energies are from the Fermi level, and states are counted down to −17 eV. A shell may have gaps between its marks, so its centre is a mean and needn't be a level. Weight in a distant band can pull a mark far out, and the centre too.", "Densities of states are of both spins, and are converged to about 5%, except beside narrow peaks and in dips. Those at the Fermi level are averaged over about 0.1 eV, so beside a steep edge they take in its tail.", "The rest of the states lies in shells that aren't named, such as most elements' outer s, or in no orbital, as between the atoms. Most metals' empty p shells aren't projected on, so their neighbours' counts and shares take in part of that weight.", "The d shell of Y is wide enough to take in part of the neighbours' states, so its weight in the filled states and at the Fermi level can be too high.", "These states are calculated without spin–orbit coupling, which would split Te 5p."], "structure": {"cell": {"a": 4.156, "c": 18.41}, "sites": [["Y", "2a", 0, 0, 0], ["Y", "4e", 0, 0, 0.3589], ["Te", "4e", 0, 0, 0.1741], ["S", "2b", 0, 0, 0.5]], "relaxed_in": "r²SCAN+rVV10", "starting_structure": "a calculated one from the Alexandria database"}, "values": {"filled_shells": {"Y 4d": {"electrons_per_atom": 2.2, "centre_eV": null, "lower_mark_eV": null, "upper_mark_eV": -0.4}, "Te 5s": {"electrons_per_atom": 1.6, "centre_eV": -12.76, "lower_mark_eV": -13.2, "upper_mark_eV": -12.0}, "Te 5p": {"electrons_per_atom": 4.5, "centre_eV": -4.41, "lower_mark_eV": -5.8, "upper_mark_eV": -3.3}, "S 3p": {"electrons_per_atom": 4.6, "centre_eV": -5.53, "lower_mark_eV": -6.3, "upper_mark_eV": -4.7}}, "states_at_the_fermi_level_per_eV_per_atom": 0.39, "mean_states_per_eV_per_atom_in_ranges_from_the_fermi_level": {"−1.5 to 0 eV": 0.31, "−0.3 to 0 eV": 0.36, "0 to 0.3 eV": 0.52, "0 to 1.5 eV": 0.81}, "shares_at_the_fermi_level_percent": {"Y 4d": 82, "Te 5p": 6, "S 3p": 2, "Te 5s": 1, "the rest": 10}, "states_at_the_fermi_level_per_eV_per_atom_of_its_element": {"Y 4d": 0.64, "Te 5s": 0.006, "Te 5p": 0.076, "S 3p": 0.044}}, "ground_state": {"method": "r²SCAN+rVV10", "program": "our DFT code", "energy_above_hull_meV_per_atom": 94, "magnetic_order": "none"}, "notes_on_the_results": {"notes": ["Part of Y 4d lies far down, among the s bands, which pull its lower mark down to −9.5 eV, and can pull its centre too, which comes out at −3.42 eV, so neither is given as a value.", "Within 1.5 eV of the Fermi level the density of states, per eV and atom and averaged over about 0.1 eV, is highest (1.35) at +1.20 eV. Within 1.5 eV of the Fermi level it is lowest (0.16) at the lower end of that range."]}, "run_times": {"this_property": ["Our DFT code, r²SCAN+rVV10 single point with density of states (6 atoms, 9×9×9 k-mesh, 16×16×16 k-mesh for the density of states): 15 s on 16 vCPUs (Intel Xeon)."]}}